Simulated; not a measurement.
{"formula": "BaCuMgF7", "space_group": "P2_1/c", "property": "relaxed structure and formation energy", "method": {"name": "r²SCAN", "program": "dft", "known_error": "On oxides and halides in our tests, it missed measured formation enthalpies by 0.07 eV per atom and volumes by 1% on average. Its competing phases and elements may have used any of our builds. Put on one zero, their energies agreed within 0.13 meV per atom in nine of ten, but about one magnetic run in fifty ended in another state."}, "notes": ["The hull is built from a list of measured and predicted phases of these elements, in the same method. Most of those were relaxed by a learned potential and then loosely by DFT, which in a few left the potential's cell as it was.", "In our tests the cohesive energies of 22 transition metals missed by 0.4 eV per atom on average, and a compound carries its elements' errors in proportion.", "A label such as F1 counts that element's sites, in the structure's order.", "The formation energy is relative to bcc Ba, fcc Cu, hcp Mg and F₂ molecules.", "Our list of phases has no other structure of this formula, so none was compared.", "The relaxed crystal is itself among the listed phases, one from the Materials Project.", "r²SCAN can choose the wrong magnetic order, or give one to a crystal that really has none."], "caution": "Some of these results are doubtful; see the notes after them.", "values": {"formation_energy_eV_per_atom": -3.121, "energy_above_hull_meV_per_atom": 0, "cohesive_energy_eV_per_atom": 4.5, "band_gap_eV": 1.8, "gap_is_direct": false, "least_direct_gap_eV": 1.86, "density_g_per_cm3": 4.69, "volume_Å3_per_atom": 12.69, "magnetic_order": "antiferromagnetic", "kind_of_order_is_decided_in_this_method": true, "net_moment_μB_per_formula_unit": 0.0, "dimensions_of_bonding": 3, "is_polar": false, "nearest_neighbours_Å": {"Cu–F": 1.85, "Mg–F": 1.89, "Ba–F": 2.58}, "neighbours": {"Ba": "12 F at 2.58 to 3.12 Å [BaF₁₂ anticuboctahedron]", "Cu": "6 F at 1.85 to 1.92 Å [CuF₆ octahedron, angles 83 to 96°]", "Mg": "6 F at 1.89 to 2.08 Å [MgF₆ octahedron, uneven bonds, angles 76 to 100°]", "F1, F4 and F7": "1 Cu at 1.91 to 1.92 Å, 1 Mg at 2.01 to 2.08 Å and 2 Ba at 2.88 to 3.12 Å", "F2": "1 Mg at 1.89 Å and 2 Ba at 2.58 and 2.61 Å", "F3 and F6": "1 Cu at 1.88 to 1.89 Å, 1 Mg at 1.95 to 2.00 Å and 1 Ba at 3.00 to 3.03 Å", "F5": "1 Cu at 1.85 Å and 2 Ba at 2.69 and 2.73 Å"}, "shortest_distances_of_other_pairs_Å": {"Cu–Mg": 3.05, "Ba–Mg": 3.72, "Ba–Cu": 3.72}, "lowest_mixture_of_other_formulas": [{"formula": "Ba3Cu2F12", "space_group": "Pnnm", "share_of_atoms": 0.567, "formation_energy_eV_per_atom": -3.083, "structure_is_by_analogy": true}, {"formula": "MgF2", "space_group": "P4_2/mnm", "share_of_atoms": 0.3, "formation_energy_eV_per_atom": -3.835, "structure_is_from": "the Materials Project"}, {"formula": "CuF3", "space_group": "R-3c", "share_of_atoms": 0.133, "formation_energy_eV_per_atom": -1.662, "structure_is_from": "our own calculations"}], "energy_above_that_mixture_meV_per_atom": -2}, "structure": {"cell": {"a": 5.483, "b": 9.752, "c": 9.509, "beta": 93.07}, "sites": [["Ba", "4e", 0.2385, 0.1804, -0.0005], ["Cu", "4e", 0.3052, 0.6147, 0.1869], ["Mg", "4e", 0.1976, 0.6041, 0.8108], ["F", "4e", 0.0285, 0.7124, 0.2496], ["F", "4e", 0.1199, 0.5423, 0.6256], ["F", "4e", 0.131, 0.0451, 0.6316], ["F", "4e", 0.2411, 0.6905, 0.0024], ["F", "4e", 0.3818, 0.5454, 0.3649], ["F", "4e", 0.3935, 0.0529, 0.3747], ["F", "4e", 0.4764, 0.7216, 0.7467]], "relaxed_in": "r²SCAN", "before_relaxation": {"source": "a calculated one from the Materials Project", "space_group": "P2_1/c", "cell": {"a": 5.613, "b": 9.943, "c": 9.707, "beta": 93.2}, "sites": [["Ba", "4e", 0.237, 0.1804, 0.0001], ["Cu", "4e", 0.3064, 0.6133, 0.1865], ["Mg", "4e", 0.1968, 0.6037, 0.8092], ["F", "4e", 0.0307, 0.7112, 0.2494], ["F", "4e", 0.1159, 0.5424, 0.6265], ["F", "4e", 0.1342, 0.0476, 0.6313], ["F", "4e", 0.2402, 0.6901, 0.0032], ["F", "4e", 0.3871, 0.5437, 0.3643], ["F", "4e", 0.3916, 0.0542, 0.3749], ["F", "4e", 0.4737, 0.7226, 0.7475]]}}, "notes_on_the_results": {"notes": ["DFT reaches this structure both by itself and after a learned potential has taken the relaxation's first steps. No distortion of lower symmetry was looked for, except any that an order of spins or orbitals brings, so the crystal may be unstable against one.", "The lowest orders that were compared lie within 1 meV per magnetic atom of each other, so in this method the crystal would order only below about 10 K, if at all, unless other pairs of spins couple more strongly.", "Through its 12 F, Ba shares faces with 1 Cu and 1 Mg, edges with 4 Ba, 2 Cu and 2 Mg, and corners with 2 Ba, 3 Cu and 3 Mg. Through its 6 F, Cu shares a face with 1 Ba, edges with 2 Ba and 1 Mg, and corners with 3 Ba and 3 Mg. Through its 6 F, Mg shares a face with 1 Ba, edges with 2 Ba and 1 Cu, and corners with 3 Ba and 3 Cu.", "The band gap is indirect, from Γ to the zone-boundary point k = (0.5, 0.5, 0). The least direct gap lies at the zone-boundary point k = (0, 0.5, 0). Here k is in the reciprocal axes of the conventional cell.", "Without a U, the gap in r²SCAN of a compound with moments on an open d shell can be several times too narrow."]}, "run_times": {"relaxation_and_ground_state": ["The learned potential PET-MAD, first guess at the structure, which DFT may not use (40 atoms): 18 s on 4 vCPUs (AMD EPYC).", "r²SCAN single point, 21 runs (spin-polarised): from 13 s (40 atoms, 20 k-points, light settings) to 1.7 min (40 atoms, 84 k-points) on 16 vCPUs (AMD EPYC), summing to 9.1 min.", "r²SCAN single point (40 atoms, 20 k-points, light settings): 20 s on 4 vCPUs (AMD EPYC).", "r²SCAN relaxation, 2 runs (40 atoms, spin-polarised): 19 s (12 k-points, 5 steps) and 52 s (54 k-points, 6 steps) on 16 vCPUs (AMD EPYC).", "r²SCAN single point with band energies, 2 runs (40 atoms, 84 k-points, spin-polarised): 1.7 min (bands at 33 k-points) and 2.8 min (bands at 75 k-points) on 16 vCPUs (AMD EPYC).", "Together these used 4.0 vCPU-hours."]}}